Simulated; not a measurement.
{"title": "The residual resistivity of amorphous Rh80C20", "composition, at.%": {"Rh": 80.0, "C": 20.0}, "series": ["The residual resistivity of amorphous Rh–C"], "method": "The Kubo–Greenwood formula, summed by our own script on the levels and velocities of plane-wave PAW DFT in VASP 6.6.1, in r²SCAN, PBEsol and LDA, all on structures that PBEsol relaxed at 520 eV on 2×2×2 k-points. Each method has one self-consistent run on each cell, on 8 other inequivalent k-points, at 400 eV, with a Gaussian smearing of 0.1 eV and the PBE PAW datasets C and Rh. The runs have no spin, and no moments were tried. A periodic cell conducts perfectly by itself, so each one's conductivity, as a mean over directions, was summed with an added scattering rate η of 0.1 to 0.5 eV (a Lorentzian's half width), and fitted to 1/(ρ + aη) + cη. The result is the cells' mean ρ, and the extrapolation is our own. The atoms are at rest, so it leaves out phonons, as well as grain boundaries, surfaces, spin–orbit coupling and localisation beyond the cell.", "structures found by": "Three glasses of 140 atoms in a cube were quenched on the learned potential PET-MAD-XS, which has no spin, with every mass set to 40 u. Each random packing was held at 4200 K for 4 ps, cooled to 1260 K at a fixed volume, in 5 or 20 ps, and then further at zero pressure. The learned potential PET-MAD relaxed its atoms, and PBEsol then relaxed those and its volume. That is a far faster quench than any real one, and a deposited film may be less dense, differently ordered, partly crystalline or of several phases.", "our tests": "We haven't tested the size of the glass's cell, or the speed of its quench.", "lab check": "This method missed its lab check on glasses. r²SCAN (or PBEsol, for one with moments) was off by a factor of 1.5 on average, where our limit for passing is 1.35, against the measured resistivities of 14 amorphous alloys of transition metals with Si, Al or N. It was too low for 12 of them, and sevenfold too low for the richest in Si. It also put two of Ti with Si in the wrong order, among three pairs that differ only in composition. All were of two elements, only one had N, and none had Cu, Ru, Rh, Ir, B, C, O or two transition metals.", "doubts": ["Some of these results are doubtful; see the notes after them."], "results": {"r²SCAN": {"the residual resistivity, in µΩ·cm": 85.9, "the same from each cell alone, µΩ·cm": [85.3, 81.7, 90.7], "the same from η of 0.2 to 0.6 eV, µΩ·cm": 85.5, "states at the Fermi level, per eV and atom": 1.2}, "PBEsol": {"the residual resistivity, in µΩ·cm": 84.6, "the same from each cell alone, µΩ·cm": [83.4, 81.0, 89.3], "the same from η of 0.2 to 0.6 eV, µΩ·cm": 84.1, "states at the Fermi level, per eV and atom": 1.2}, "LDA": {"the residual resistivity, in µΩ·cm": 84.3, "the same from each cell alone, µΩ·cm": [83.1, 80.9, 89.0], "the same from η of 0.2 to 0.6 eV, µΩ·cm": 83.9, "states at the Fermi level, per eV and atom": 1.2}}, "the methods' range, as % of their mean": 2, "the relaxed cells, in PBEsol": {"density, g/cm³": 11.1, "shortest and typical distance from an atom of the first element to the nearest of the second, Å": {"C–C": [1.41, 3.16], "C–Rh": [1.88, 1.96], "Rh–Rh": [2.36, 2.59]}}, "the first cell": {"vectors, Å": [[12.086, 0.0, 0.0], [0.0, 12.086, 0.0], [0.0, 0.0, 12.086]], "atoms, Å": [["C", 11.4, 11.69, 5.88], ["C", 11.08, 4.11, 11.1], ["C", 6.29, 1.19, 5.86], ["C", 8.62, 9.6, 10.01], ["C", 7.57, 1.65, 11.43], ["C", 4.43, 0.68, 11.62], ["C", 11.58, 11.66, 2.02], ["C", 3.04, 11.48, 6.14], ["C", 3.0, 7.74, 0.76], ["C", 5.81, 10.36, 7.04], ["C", 0.84, 2.78, 6.33], ["C", 2.19, 5.46, 9.57], ["C", 6.53, 11.88, 2.04], ["C", 6.9, 8.71, 3.09], ["C", 1.89, 2.34, 9.78], ["C", 0.72, 8.47, 7.82], ["C", 5.34, 1.89, 8.81], ["C", 6.23, 7.67, 6.98], ["C", 8.89, 1.72, 3.52], ["C", 5.55, 2.89, 3.45], ["C", 9.08, 7.3, 5.17], ["C", 9.87, 0.14, 8.61], ["C", 8.28, 4.72, 2.98], ["C", 6.26, 4.98, 11.83], ["C", 1.51, 3.56, 2.81], ["C", 5.12, 9.8, 10.83], ["C", 11.61, 7.56, 1.55], ["C", 9.25, 10.38, 4.08], ["Rh", 2.37, 0.3, 7.77], ["Rh", 8.24, 11.88, 3.3], ["Rh", 1.34, 10.11, 8.76], ["Rh", 3.86, 10.18, 7.41], ["Rh", 7.86, 6.56, 6.61], ["Rh", 11.14, 10.89, 3.9], ["Rh", 0.23, 4.1, 4.39], ["Rh", 8.75, 7.73, 9.3], ["Rh", 1.16, 9.13, 3.98], ["Rh", 5.38, 6.35, 5.44], ["Rh", 6.95, 8.97, 10.87], ["Rh", 12.06, 9.51, 1.48], ["Rh", 1.35, 11.37, 2.71], ["Rh", 3.95, 6.06, 1.41], ["Rh", 7.44, 8.16, 1.3], ["Rh", 10.59, 1.23, 2.72], ["Rh", 5.08, 0.48, 7.36], ["Rh", 2.17, 11.21, 0.29], ["Rh", 3.29, 7.64, 4.17], ["Rh", 5.42, 2.96, 5.45], ["Rh", 11.58, 1.59, 5.43], ["Rh", 0.67, 2.99, 11.19], ["Rh", 5.7, 3.56, 9.84], ["Rh", 3.75, 2.67, 2.72], ["Rh", 4.99, 11.03, 0.29], ["Rh", 8.33, 11.46, 10.59], ["Rh", 9.48, 4.51, 1.42], ["Rh", 5.49, 9.0, 5.45], ["Rh", 2.54, 3.26, 5.54], ["Rh", 0.35, 0.93, 0.75], ["Rh", 10.29, 2.5, 11.95], ["Rh", 5.97, 10.63, 9.05], ["Rh", 3.5, 10.85, 10.06], ["Rh", 1.37, 1.75, 3.52], ["Rh", 8.47, 2.04, 9.76], ["Rh", 6.78, 5.45, 1.63], ["Rh", 7.4, 2.89, 2.74], ["Rh", 4.02, 3.02, 7.72], ["Rh", 7.68, 3.61, 11.76], ["Rh", 10.43, 5.82, 5.39], ["Rh", 11.24, 5.99, 2.8], ["Rh", 5.8, 0.88, 3.72], ["Rh", 0.64, 2.2, 8.29], ["Rh", 5.46, 7.46, 3.0], ["Rh", 2.31, 8.87, 11.35], ["Rh", 6.35, 6.81, 8.85], ["Rh", 12.07, 7.75, 11.67], ["Rh", 3.04, 3.87, 10.46], ["Rh", 7.47, 6.46, 11.34], ["Rh", 2.13, 8.51, 6.34], ["Rh", 2.94, 1.65, 0.38], ["Rh", 6.96, 2.3, 7.62], ["Rh", 2.09, 7.45, 9.01], ["Rh", 5.68, 1.35, 1.04], ["Rh", 4.82, 6.0, 10.95], ["Rh", 11.78, 11.93, 7.82], ["Rh", 8.79, 4.01, 6.79], ["Rh", 1.47, 7.23, 2.01], ["Rh", 10.74, 0.54, 10.3], ["Rh", 4.85, 3.77, 0.45], ["Rh", 11.82, 3.3, 1.96], ["Rh", 9.9, 10.17, 8.64], ["Rh", 7.47, 9.23, 7.34], ["Rh", 1.67, 4.47, 7.85], ["Rh", 11.9, 9.66, 6.39], ["Rh", 9.74, 9.18, 11.52], ["Rh", 0.85, 6.68, 4.68], ["Rh", 7.98, 11.99, 8.01], ["Rh", 9.83, 5.65, 10.83], ["Rh", 10.51, 3.52, 9.28], ["Rh", 4.29, 7.65, 7.37], ["Rh", 2.24, 4.1, 1.05], ["Rh", 8.05, 8.96, 4.62], ["Rh", 4.43, 8.3, 9.84], ["Rh", 1.25, 0.41, 10.29], ["Rh", 10.11, 5.85, 8.13], ["Rh", 6.12, 0.83, 10.44], ["Rh", 5.08, 4.83, 3.45], ["Rh", 3.54, 0.94, 5.08], ["Rh", 3.95, 5.5, 8.53], ["Rh", 2.57, 5.09, 3.54], ["Rh", 9.86, 1.71, 7.41], ["Rh", 3.45, 10.35, 4.5], ["Rh", 3.66, 12.08, 2.41], ["Rh", 11.38, 3.91, 6.83], ["Rh", 7.38, 4.71, 4.78], ["Rh", 11.42, 8.1, 9.21], ["Rh", 7.99, 4.73, 9.2], ["Rh", 6.12, 4.7, 7.33], ["Rh", 4.89, 8.35, 0.4], ["Rh", 8.22, 1.58, 5.36], ["Rh", 3.07, 9.4, 2.02], ["Rh", 9.74, 3.52, 4.03], ["Rh", 2.2, 6.23, 11.48], ["Rh", 3.66, 1.36, 9.85], ["Rh", 12.05, 10.33, 10.98], ["Rh", 2.92, 5.83, 6.04], ["Rh", 10.81, 8.22, 4.31], ["Rh", 8.61, 6.65, 3.3], ["Rh", 7.63, 10.7, 0.9], ["Rh", 9.51, 9.42, 2.28], ["Rh", 6.78, 11.34, 5.65], ["Rh", 9.51, 11.08, 5.97], ["Rh", 10.26, 11.44, 0.61], ["Rh", 1.25, 11.68, 5.29], ["Rh", 9.94, 8.14, 6.84], ["Rh", 9.76, 7.07, 0.92], ["Rh", 0.3, 6.6, 7.14], ["Rh", 5.7, 10.27, 2.93], ["Rh", 8.37, 1.19, 1.0], ["Rh", 11.97, 5.29, 0.36], ["Rh", 0.18, 5.56, 9.76]]}, "notes_on_the_results": {"doubts": ["Up to 2 of a cell's light atoms ended within 1.6 Å of another, and so are bonded to each other.", "A glass began to crystallise in its first quench, and was cooled again faster.", "A relaxation stopped early, with forces of up to 0.13 eV/Å and pressures of up to 0.3 GPa."]}, "run_times": ["melting and quenching, on the learned potential PET-MAD-XS, 3 runs (140 atoms): 2,147 to 2,541 s each on 4 vCPUs (AMD EPYC).", "relaxations with the learned potential PET-MAD, and not DFT, 3 runs (140 atoms): 31 to 39 s each on 4 vCPUs (AMD EPYC).", "PBEsol relaxation, in VASP, 10 runs (140 atoms): 1,105 to 3,833 s each on 32 vCPUs (AMD EPYC, Intel Xeon).", "r²SCAN single point with optical matrix elements, in VASP, 3 runs (140 atoms): 1,256 to 1,722 s each on 32 vCPUs (AMD EPYC).", "PBEsol single point with optical matrix elements, in VASP, 3 runs (140 atoms): 726 to 1,626 s each on 32 vCPUs (AMD EPYC).", "LDA single point with optical matrix elements, in VASP, 3 runs (140 atoms): 723 to 1,157 s each on 32 vCPUs (AMD EPYC, Intel Xeon)."]}